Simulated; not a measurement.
{"formula": "Mn2VBr6", "space_group": "C2/m", "property": "refractive index and optical absorption", "method": {"name": "r²SCAN+U+rVV10 by independent particles, moved to HSE06's gap, without excitons, local fields, phonons or spin–orbit coupling", "program": "dft", "known_error": "We have no test on magnets, and in our tests on 54 other crystals with direct gaps over 1.2 eV, it missed the refractive index measured below the gap by 3% on average."}, "notes": ["In a magnet one shift for all transitions is crude, and those within an ion's own shell, which colour many such crystals, are missing. Local fields would lower the index and the absorption most for light polarised perpendicular to its layers. In our tests on four layered semiconductors, that index less the one within the layers was 0.2 to 0.6 too high, so a large birefringence may be half the real one, and a small one many times too small or of the wrong sign.", "The onsets share the error of HSE06's gap. In our tests on 44 magnetic insulators of 3d metals, HSE06 missed the measured gap, mostly an edge of absorption, by 0.7 eV on average, and was usually too wide.", "The remaining notes are on the crystal's structure and ground state.", "In our tests on five chlorides and bromides, the gap in r²SCAN with a U was up to 1.5 eV too narrow.", "r²SCAN+U+rVV10 can choose the wrong magnetic order, or give one to a crystal that really has none."], "structure": {"cell": {"a": 16.67, "b": 3.842, "c": 7.657, "beta": 103.36}, "sites": [["Mn", "4i", 0.3343, 0, 0.6692], ["V", "2a", 0, 0, 0], ["Br", "4i", 0.1635, 0, 0.0841], ["Br", "4i", 0.1677, 0, 0.5782], ["Br", "4i", 0.4998, 0, 0.7603]], "relaxed_in": "r²SCAN+U+rVV10 (U = 1.7 eV on Mn and 1 eV on V)", "starting_structure": "a calculated one from the Alexandria database"}, "values": {"refractive_index_at_long_wavelengths": 1.96, "electronic_permittivity": 3.84, "refractive_index_at_589_nm": 2.01, "refractive_index_at_589_nm_by_polarisation": {"at 35° from c": 1.96, "along b": 2.03, "at 48° from a": 2.03}, "birefringence_at_long_wavelengths": 0.057, "birefringence_at_589_nm": 0.067, "abbe_number": 28, "onset_of_direct_absorption_at_1_per_μm_eV": 3.89, "onset_above_band_gap_eV": 0.34, "onset_of_direct_absorption_at_10_per_μm_eV": 5.57, "direct_absorption_at_589_nm_per_μm": 0, "efficiency_of_an_ideal_solar_cell_0.5_μm_thick_by_direct_absorption_percent": 0.2}, "ground_state": {"method": "r²SCAN+U+rVV10", "program": "dft", "energy_above_hull_meV_per_atom": 0, "magnetic_order": "antiferromagnetic"}, "notes_on_the_results": {"notes": ["Every transition is moved up by 0.71 eV, which makes the least direct gap 3.56 eV, as in HSE06. That is also its band gap, to within 0.02 eV.", "The transition across r²SCAN+U+rVV10's least direct gap is forbidden or nearly so: its Kane energy 2|p|²/m is under 0.01 eV. The first transition at that point whose mean Kane energy is 1 eV or more lies 2.09 eV higher.", "Direct absorption that is under 1 per μm, but can still matter in a thick piece, begins at the least direct gap of 3.56 eV.", "Some polarisation reaches 1 per μm at 3.86 eV, and at 4.18 eV all of them do, a spread of 0.32 eV. The first polarisation lies at 42° from c and the last at 35° from c, 77° apart.", "Up to 11 eV, the mean ε₂, smoothed by 0.1 eV, has peaks of 0.53 at 4.2 eV, 5.8 at 7.4 eV and 5.4 at 9.8 eV.", "The remaining notes are on the crystal's structure and ground state.", "In rougher runs, whose k-points may differ, another magnetic order lies only 1.9 meV per Mn or V atom above the one that is given, and has a gap in r²SCAN+U+rVV10 that is about 0.4 eV wider."]}, "run_times": {"this_property": ["HSE06 single point with band energies (18 atoms, 24 k-points, bands at 6 k-points, spin-polarised): 68 s on 32 vCPUs (Intel Xeon).", "r²SCAN+U+rVV10 single point with independent-particle optics (18 atoms, 80 k-points, 20-point k-mesh for the optics, 201 bands, k·p interpolation between the k-points, spin-polarised): 41 s on 16 vCPUs (AMD EPYC).", "r²SCAN+U+rVV10 single point with independent-particle optics (18 atoms, 80 k-points, 1 k-point for the optics, 68 empty bands, spin-polarised): 38 s on 16 vCPUs (AMD EPYC).", "Together these used 57 vCPU-minutes."]}}